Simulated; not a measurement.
{"formula": "Zr6Cu5Ga", "space_group": "Immm", "property": "Bader charges", "method": {"name": "r²SCAN, with Bader's analysis of the density", "program": "our DFT code", "known_error": "In our tests on over 100 crystals, our DFT code's and VASP's mean charges of an element differed by 0.01 e in the median, and by about 0.3 e at most, in perchlorates, where our DFT code's match a calculation with all the electrons."}, "notes": ["Sites are numbered by element in the order of the structure's list, and are given only where an element's atoms differ by 0.05 e or more.", "A Bader charge is not an oxidation state: in a salt it's usually smaller, and in an alloy it also counts how the atoms share the space.", "Our own script averages the atoms' charges, and gives any maximum of the density on a bond between two like atoms of a non-metal or metalloid to those atoms.", "Electrons between the atoms, as in an electride, count as an atom's unless the density has a maximum there."], "caution": "The crystal's structure or ground state is in some doubt; see the notes after the results.", "values": {"mean_charges_e": {"Zr": 1.25, "Cu": -1.23, "Ga": -1.34}, "charges_of_unlike_sites_e": {"Cu1": -1.17, "Cu2": -1.29, "Cu3": -1.2}, "mean_basin_volumes_Å3": {"Zr": 15.9, "Cu": 18.9, "Ga": 21.6}}, "structure": {"cell": {"a": 4.628, "b": 6.576, "c": 13.893}, "sites": [["Zr", "4g", 0, 0.2445, 0], ["Zr", "8l", 0, 0.2528, 0.3304], ["Cu", "2b", 0, 0.5, 0.5], ["Cu", "4i", 0, 0, 0.1642], ["Cu", "4j", 0.5, 0, 0.3362], ["Ga", "2c", 0.5, 0.5, 0]], "relaxed_in": "r²SCAN", "starting_structure": "a calculated one from the Alexandria database"}, "ground_state": {"method": "r²SCAN", "program": "our DFT code", "energy_above_hull_meV_per_atom": 75, "magnetic_order": "ferromagnetic"}, "notes_on_the_results": {"notes": ["The remaining notes are on the crystal's structure and ground state.", "DFT often gives a metal weak moments that the real one lacks, so this one's may not be real."]}, "run_times": {"this_property": ["Our DFT code, r²SCAN single point with Bader charges (12 atoms, 432 k-points, spin-polarised): 39 s on 16 vCPUs (AMD EPYC)."]}}